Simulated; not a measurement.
{"formula": "CaLa2FeO6", "space_group": "P-1", "property": "effective masses", "method": {"name": "r²SCAN+U without spin–orbit coupling or phonons, as the bare bands' conductivity masses, averaged over each edge's carriers at 300 K", "program": "The DFT code and BoltzTraP2 26.3.1"}, "notes": ["A carrier's mass is the harmonic mean over directions.", "The distance to the next band is the least at one k-point, among the states within 0.1 eV of the edge.", "The moments are held in their order, which a real crystal may have lost at 300 K. Another order, even of nearly the same energy, can halve or double a heavy mass.", "These masses can depend strongly on the U, and with the same U two codes differed by a quarter in one of our tests. Real carriers in such a crystal may hop as small polarons, which are left out.", "The remaining notes are on the crystal's structure and ground state.", "The crystal's structure is within 0.1 Å of space group R-3.", "In our tests on oxides, the gap in r²SCAN with a U missed measured ones by 0.5 eV on average, and was about as often too wide as too narrow.", "r²SCAN+U can choose the wrong magnetic order, or give one to a crystal that really has none.", "With a U, an order of the d orbitals can distort a crystal far more than it really does."], "caution": "Some of these results are doubtful; see the notes after them.", "values": {"electron_mass_mₑ": 2.5, "electron_masses_by_direction_mₑ": {"at 2° from [1−11]": 1.6, "along [11−1]": 2.1, "at 3° from [1−1−1]": 10}, "electron_density_of_states_mass_mₑ": 4.1, "effective_density_of_conduction_states_at_300_K_per_cm3": 2.1e+20, "distance_to_the_next_conduction_band_of_its_spin_eV": 0.01, "hole_mass_mₑ": 14, "hole_masses_by_direction_mₑ": {"at 16° from a": 9.1, "at 14° from [1−1−1]": 14, "at 22° from [01−1]": 32}, "hole_density_of_states_mass_mₑ": 13, "effective_density_of_valence_states_at_300_K_per_cm3": 1.2e+21, "distance_to_the_next_valence_band_of_its_spin_eV": 0.45}, "structure": {"cell": {"a": 5.545, "b": 5.576, "c": 5.586, "alpha": 62.3, "beta": 62.54, "gamma": 62.58}, "sites": [["Ca", "1a", 0, 0, 0], ["La", "2i", 0.2572, 0.2595, 0.2567], ["Fe", "1h", 0.5, 0.5, 0.5], ["O", "2i", 0.1862, 0.7135, 0.3575], ["O", "2i", 0.2831, 0.6428, 0.8155], ["O", "2i", 0.3598, 0.186, 0.7147]], "relaxed_in": "r²SCAN+U (U = 2.5 eV on Fe)", "starting_structure": "a calculated one from the Materials Project"}, "ground_state": {"method": "r²SCAN+U", "program": "dft", "energy_above_hull_meV_per_atom": 93, "magnetic_order": "antiferromagnetic"}, "notes_on_the_results": {"notes": ["The magnetic cell is twice as large as the crystal's primitive cell. That folds the bands, so the next band can be the same one, brought from another wavevector.", "The remaining notes are on the crystal's structure and ground state.", "The crystal's relaxation began in space group R-3 with 10 atoms in the primitive cell, and didn't keep that symmetry.", "Another structure of this formula, one from the Materials Project in space group P-1, lies 21 meV per atom below the crystal."], "on_the_method": {"known_error": "We have no test on magnets or on bands as narrow as its holes', whose masses depend strongly on the functional and the U, and whose real carriers often hop as small polarons."}}, "run_times": {"this_property": ["r²SCAN+U single point with band energies, 6 runs (20 atoms, 162 k-points, spin-polarised): from 28 s (bands at 1 k-point) to 90 s (bands at 320 k-points) on 16 vCPUs (AMD EPYC), summing to 6.0 min.", "BoltzTraP2, band interpolation and Boltzmann transport (20 atoms, 8 bands, 630 irreducible k-points): 12 s on 4 vCPUs (AMD EPYC).", "Together these used 98 vCPU-minutes."]}}